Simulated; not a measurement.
{"formula": "TlCdBrCl2", "space_group": "Cmcm", "property": "orbital make-up of the electronic states", "method": {"name": "r²SCAN+rVV10, with Löwdin's projections of the states", "program": "our DFT code", "known_error": "In our tests on 61 crystals, our DFT code and VASP agreed within 0.05 eV on a centre and 1 point on a share nine times in ten, but another choice of orbitals often changes a share by 10 to 60% of itself, and typically moves a centre by 0.1 eV, or by 0.3 for an early metal's d and 0.7 for a metal's p."}, "notes": ["Our DFT code projects the states on free atoms' orbitals, made orthogonal by Löwdin's method, and our own script averages over energy, so counts and shares are approximate.", "A shell's centre is the mean energy of the middle 80% of its filled states, over all its element's atoms, and its marks are the means around their 10% and 90% points. Its count includes its share of the bonds, so a formally empty shell has one too.", "In our tests against measurement (in arXiv:1505.05245 and arXiv:2007.11150), r²SCAN put the d states of Zn and Cd 1.6 to 3.2 eV too high.", "Energies are from the valence-band top, and states are counted down to −17 eV. A shell may have gaps between its marks, so its centre is a mean and needn't be a level. Weight in a distant band can pull a mark far out, and the centre too.", "The shares of the highest filled and the lowest empty state are means over any states that are degenerate with them. Those within 0.3 eV can differ, since a flatter band nearby can outweigh that state.", "These states are calculated without spin–orbit coupling, which would split Br 4p and Tl 6p.", "The remaining notes are on the crystal's structure and ground state.", "Without spin–orbit coupling, the gap in r²SCAN+rVV10 of a halide of Tl or Pb is typically about 10% too narrow."], "caution": "Some of these results are doubtful; see the notes after them.", "structure": {"cell": {"a": 4.149, "b": 16.849, "c": 8.356}, "sites": [["Tl", "4c", 0, 0.2919, 0.25], ["Cd", "4a", 0, 0, 0], ["Br", "4c", 0, 0.4966, 0.25], ["Cl", "8f", 0, 0.1449, 0.0063]], "relaxed_in": "r²SCAN+rVV10", "starting_structure": "a calculated one from the Alexandria database"}, "values": {"filled_shells": {"Tl 6s": {"electrons_per_atom": 1.9, "centre_eV": -2.78, "lower_mark_eV": -4.4, "upper_mark_eV": -0.2}, "Tl 6p": {"electrons_per_atom": 0.8, "centre_eV": null, "lower_mark_eV": null, "upper_mark_eV": -1.3}, "Cd 4d": {"electrons_per_atom": 10.0, "centre_eV": -7.49, "lower_mark_eV": -7.7, "upper_mark_eV": -7.3}, "Br 4p": {"electrons_per_atom": 5.6, "centre_eV": -1.85, "lower_mark_eV": -3.9, "upper_mark_eV": -0.8}, "Cl 3p": {"electrons_per_atom": 5.5, "centre_eV": -1.83, "lower_mark_eV": -3.7, "upper_mark_eV": -0.6}}, "shares_within_0.3_eV_of_the_valence_band_top_percent": {"Cl 3p": 56, "Tl 6s": 31, "Br 4p": 10, "Cd 4d": 1, "the rest": 2}, "shares_within_0.3_eV_of_the_conduction_band_bottom_percent": {"Cl 3p": 22, "Tl 6p": 5, "Br 4p": 2, "Tl 6s": 2, "Cd 4d": 1, "the rest": 68}, "shares_of_the_highest_filled_state_percent": {"Cl 3p": 56, "Tl 6s": 28, "Br 4p": 13, "Cd 4d": 1, "the rest": 1}, "shares_of_the_lowest_empty_state_percent": {"Cl 3p": 25, "Tl 6s": 4, "Tl 6p": 2, "Cd 4d": 1, "Br 4p": 1, "the rest": 66}}, "ground_state": {"method": "r²SCAN+rVV10", "program": "our DFT code", "energy_above_hull_meV_per_atom": 84, "magnetic_order": "none"}, "notes_on_the_results": {"notes": ["Part of Tl 6p lies far down, among the s bands, which pull its lower mark down to −14.3 eV, and can pull its centre too, which comes out at −4.81 eV, so neither is given as a value.", "The rest of the states lies in shells that aren't named, such as most elements' outer s, or in no orbital, as between the atoms. At the conduction-band bottom it is so large that the named shells are a poor description. Most metals' empty p shells aren't projected on, so their neighbours' counts and shares take in part of that weight."]}, "run_times": {"this_property": ["Our DFT code, r²SCAN+rVV10 single point with density of states (10 atoms, 108 k-points, 1,372-point k-mesh for the density of states): 48 s on 16 vCPUs (Intel Xeon)."]}}